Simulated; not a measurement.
{"step": "CHOH* → CH* + OH*", "face": "CoSi₂(111)", "about": "Part of a network of reactions for the thermal atomic layer deposition of CoSi2 on itself. The slab was cut from the crystal at rev-vdW-DF2's lattice (a = 5.349 Å), and is 10.7 Å thick, with its lowest 50% of atoms held and Si outermost. In rev-vdW-DF2 it had the lowest surface energy of 18 endings of 9 low-index faces that aren't polar, each in its smallest cell, at chemical potentials midway between those of the film's equilibria with its two neighbouring solids. In rev-vdW-DF2's tests of this slab with Cl, CO and an adatom, a finer k-mesh than the energies' moved an energy of adsorption by up to 0.02 eV (1.6%), a wider cell (where the site was the same) by 0.01 eV (1.2%), and more held layers by 0.09 eV (7.5%), where the percentages are of those energies' mean size.", "method": "Plane-wave PAW DFT in our DFT code. rev-vdW-DF2 made the structures and vibrations, from starts that learned potentials proposed, and r²SCAN+rVV10, optB88-vdW and RPBE are single points on those structures. optB88-vdW is close kin to rev-vdW-DF2, so their agreement shows little, and RPBE has no dispersion, so it binds large fragments too weakly. A star marks what is adsorbed. Each fragment is alone in its cell on a clean face, where a film that grows is crowded and rough. Energies are electronic, with no zero-point energy unless they say so. The slab is Co36Si72, with its lowest 54 atoms held, in a cell of 1.12 nm² by 27.5 Å, with a dipole correction. Its k-mesh is 2×2 shifted for structures and 3×3 shifted for energies, which are extrapolated from a Gaussian smearing of 0.2 eV. Each energy had a search for lower electronic states. rev-vdW-DF2's also tested for a magnet, and the other methods have spin only where it found one. Wavenumbers are with the slab held still, so by the reduced mass the stretch of a bond to one of its atoms is too low, by up to about half where that atom is much the lighter. Reactants and products are each at their lowest found, and apart, from runs that aren't among those timed here. Atoms count as bonded within 1.22 times the sum of their covalent radii plus 0.1 Å, and hollows of different stacking aren't told apart.", "search": "The learned potential PET-MAD began 18 scans and 40 guesses with the bonds half made, and refined the lowest, which it also tried at 24 other places. Another learned potential climbed from 32 copies of the lowest tops. DFT tried 2 of the lowest paths, and a lower one may exist. Moves between sites and conformers are taken to be faster than the step. One calculator jumped between all these structures, which is the likely cause of any warning on its trajectory's energy.", "known_errors": ["Against 15 barriers of small molecules on Ru, Rh, Ir and NiAl, derived from measurements (three are those of functionals that match molecular beams, one of them RPBE), the mean absolute error was 0.41 eV (46% of the mean size) in rev-vdW-DF2, 0.50 (55%) in r²SCAN+rVV10, 0.35 (39%) in optB88-vdW and 0.16 (18%) in RPBE. On average rev-vdW-DF2 put the 7 from the gas 0.56 eV (77%) too low, the 5 splittings on the surface 0.29 eV (31%) too low and the 3 recombinations 0.28 eV (22%) too high. In rev-vdW-DF2, 29 differences between them of over 0.2 eV (0.87 on average) were 58% off, and 86% had the right sign. So rev-vdW-DF2 missed our pass mark (0.2 eV and 25%, with differences under 50% off and 85% right in sign). RPBE met it. Trends between faces are barely tested. No measured case had a halogen, a precursor or a large ligand, or was on Mo or a silicide.", "A random 162 steps were searched again on PET-MAD alone, about three times as hard and from another seed. In rev-vdW-DF2 its top was over 0.1 eV lower (about 14% of a typical barrier) in 24, and that much higher in 11. Only 10 of the lower ones were converged saddles that lead to the products, and those were at most 0.5 eV lower.", "As a test of the program alone, VASP made r²SCAN+rVV10 single points on the same structures for 1099 steps of smaller fragments without spin. Its barriers differed from our DFT code's by a mean 0.004 eV (0.6% of their mean size), and by at most 0.03."], "outcome": "The top is a saddle that was converged on DFT's forces, with a negative curvature along its mode. DFT relaxations from its two sides gave the structures before and after it. Those could stop at 0.05 eV/Å, so either may be a shelf and no true minimum.", "top_above_the_reactants_eV": {"rev-vdW-DF2": 0.47, "r²SCAN+rVV10": 0.51, "optB88-vdW": 0.43, "RPBE": 0.57, "range": "0.14 eV, 28% of their mean size (0.08 eV without RPBE)"}, "reaction_energy_eV": {"rev-vdW-DF2": -0.37, "r²SCAN+rVV10": -0.53, "optB88-vdW": -0.39, "RPBE": -0.24, "range": "0.29 eV, 76% of their mean size (0.16 eV without RPBE)", "signs": "agree"}, "rates": {"about": "By transition-state theory, at kT/h over the highest in free energy of the top and the two sides, with no tunnelling, diffusion or count of equivalent paths. Where two fragments meet, a constant is per site, and is to be multiplied by both coverages. The adsorbate's atoms vibrate harmonically on a rigid slab, with imaginary modes and those under 50 cm⁻¹ raised to that, which understates the entropy of what is loosely bound.", "°C": [200, 300, 400], "forward": {"rev-vdW-DF2_zero_point_change_to_the_top_eV": -0.07, "rev-vdW-DF2_prefactor_over_the_top_at_300_°C_per_s": "1.8e+12", "log10_rate_constant_per_s": {"rev-vdW-DF2": [7.9, 8.7, 9.3], "r²SCAN+rVV10": [7.5, 8.4, 9.0], "optB88-vdW": [8.3, 9.0, 9.6], "RPBE": [6.9, 7.9, 8.6], "range": [1.4, 1.1, 1.0], "range_without_RPBE": [0.8, 0.6, 0.6]}}, "backward": {"rev-vdW-DF2_zero_point_change_to_the_top_eV": 0.0, "rev-vdW-DF2_prefactor_over_the_top_at_300_°C_per_s": "1.2e+12", "log10_rate_constant_per_s": {"rev-vdW-DF2": [3.1, 4.7, 5.8], "r²SCAN+rVV10": [1.1, 3.0, 4.3], "optB88-vdW": [3.4, 4.9, 6.0], "RPBE": [3.6, 5.1, 6.1], "range": [2.5, 2.1, 1.8], "range_without_RPBE": [2.3, 1.9, 1.7]}}}, "in_rev-vdW-DF2": {"apart": {"CHOH*": "C to 1 Co and 1 Si", "CH*": "C to 2 Co and 2 Si", "OH*": "O to 1 Si"}, "along_the_path": {"before": {"eV_against_the_top_on_the_structures_mesh": -0.26, "parting_C1–O3_Å": 1.49, "bonded": "C to 1 Co and 1 Si; O to 1 Si"}, "top": {"eV_against_the_top_on_the_structures_mesh": 0.0, "parting_C1–O3_Å": 1.92, "bonded": "C to 1 Co and 1 Si; O to 1 Si"}, "after": {"eV_against_the_top_on_the_structures_mesh": -0.64, "parting_C1–O3_Å": 2.87, "bonded": "C to 1 Co and 1 Si; O to 1 Si"}}, "at_the_top": {"bonds_to_the_slab_Å": {"C1–Co(s)": [1.86], "C1–Si(s)": [1.89], "O3–Si(s)": [1.8]}, "own_bonds_Å": {"C1–H2": 1.09, "O3–H4": 0.98}, "bader_charge_e": -1.29, "bader_charges_e": {"C1": -0.75, "H2": 0.09, "O3": -1.2, "H4": 0.56}, "work_function_eV": {"clean": 5.15, "with_it": 4.81}, "d_band_centre_of_the_bonded_atoms_when_clean_eV": -1.26, "largest_move_of_a_slab_atom_Å": 0.19, "wavenumbers_cm-1": "323i 141 273 427 457 571 600 777 851 980 3062 3527", "structure_Å": "C1 0.00 0.00 1.11; H2 0.04 0.55 2.05; O3 -1.56 -0.95 1.72; H4 -1.37 -1.89 1.94; Co(s) -0.48 0.42 -0.64; Si(s) 1.43 -0.83 0.18; Si(s) -2.31 -0.81 0.09"}}, "run_times": ["a search for a fragment's poses with the learned potential PET-MAD (112 atoms): 250 s on 16 vCPUs (AMD EPYC).", "a search for a step's saddles with the learned potential PET-MAD (112 atoms): 2,009 s on 16 vCPUs (AMD EPYC).", "rev-vdW-DF2 search for a saddle and its ends in our DFT code, with the learned potential PET-MAD choosing the steps (112 atoms): 968 s on 16 vCPUs (AMD EPYC).", "rev-vdW-DF2 relaxation of a slab in our DFT code (108 atoms): 32 s on 16 vCPUs (AMD EPYC).", "rev-vdW-DF2 single point on a slab in our DFT code, with a search for lower electronic states, 3 runs (108 to 112 atoms): 19 to 319 s each on 16 vCPUs (AMD EPYC).", "r²SCAN+rVV10 single point on a slab in our DFT code, with a search for lower electronic states, 2 runs (108 to 112 atoms): 115 to 197 s each on 16 vCPUs (AMD EPYC).", "optB88-vdW single point on a slab in our DFT code, with a search for lower electronic states, 2 runs (108 to 112 atoms): 45 to 83 s each on 16 vCPUs (AMD EPYC).", "RPBE single point on a slab in our DFT code, with a search for lower electronic states, 2 runs (108 to 112 atoms): 34 to 57 s each on 16 vCPUs (AMD EPYC).", "searches for saddles and their ends with a learned potential, and not DFT (112 atoms): 18 s on one shared H100.", "rev-vdW-DF2 force constants of an adsorbate by finite differences in our DFT code (112 atoms): 516 s on 16 vCPUs (AMD EPYC)."]}